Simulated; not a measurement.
{"formula": "LaYNpO6", "space_group": "P-31c", "property": "refractive index and optical absorption", "method": {"name": "r²SCAN by independent particles, moved to HSE06's gap, without excitons, local fields, phonons or spin–orbit coupling", "program": "dft", "known_error": "We have no test on magnets, and in our tests on 54 other crystals with direct gaps over 1.2 eV, it missed the refractive index measured below the gap by 3% on average."}, "notes": ["In a magnet one shift for all transitions is crude, and those within an ion's own shell, which colour many such crystals, are missing. With Np, spin–orbit coupling could lower the edge by anything from almost nothing to about 1.2 eV, and no value from this spectrum is corrected for that. If p, d or f levels of Np form a band edge, spin–orbit coupling mixes them, which can brighten a weak or forbidden transition, though not one that parity forbids, and can shrink the spread between polarisations. r²SCAN misplaces the f levels of La and Np, so the transitions from or to them are unreliable.", "Spin–orbit coupling, which is left out, splits a partly filled f shell, and may change the gap and this spectrum markedly.", "The onsets share the error of HSE06's gap. We have no test on such magnets, and in our tests on four magnetic dioxides of actinides HSE06 missed the measured gap by 0.3 eV on average.", "The remaining notes are on the crystal's structure and ground state.", "A partly filled 5f shell has several states in r²SCAN, and a calculation can end in one that is up to 0.1 eV per atom above the lowest, with another gap and another ranking of the magnetic orders.", "The ground state's moments on neptunium are the spins alone, without the orbital moments that spin–orbit coupling brings. The real moments on neptunium, and their order, may be quite different, or they may vanish.", "r²SCAN puts the filled 5f levels of neptunium too high and the empty ones too low, so the real gap may be much wider than r²SCAN's, as it was by 1.5 to 2 eV in our tests of three dioxides.", "With spin–orbit coupling a gap in r²SCAN is usually too narrow, so it needn't be nearer the real one than the gap without.", "r²SCAN can choose the wrong magnetic order, or give one to a crystal that really has none."], "caution": "Some of these results are doubtful; see the notes after them.", "structure": {"cell": {"a": 5.782, "c": 9.844}, "sites": [["La", "2b", 0, 0, 0], ["Y", "2c", "1/3", "2/3", 0.25], ["Np", "2d", "2/3", "1/3", 0.25], ["O", "12i", 0.0253, 0.3687, 0.6384]], "relaxed_in": "r²SCAN", "starting_structure": "a calculated one from the Alexandria database"}, "values": {"refractive_index_at_long_wavelengths": 2.0, "electronic_permittivity": 4.0, "refractive_index_at_589_nm": 2.05, "refractive_index_at_589_nm_by_polarisation": {"across c": 2.09, "along c": 1.96}, "birefringence_at_long_wavelengths": 0.123, "birefringence_at_589_nm": 0.132, "abbe_number": 30, "onset_of_direct_absorption_at_1_per_μm_eV": 4.09, "onset_above_band_gap_eV": 0.15, "onset_of_direct_absorption_at_10_per_μm_eV": 4.99, "direct_absorption_at_589_nm_per_μm": 0, "efficiency_of_an_ideal_solar_cell_0.5_μm_thick_by_direct_absorption_percent": 0.0}, "ground_state": {"method": "r²SCAN", "program": "dft", "energy_above_hull_meV_per_atom": 50, "magnetic_order": "ferromagnetic", "kind_of_order_is_decided_in_this_method": false}, "notes_on_the_results": {"notes": ["Every transition is moved up by 1.79 eV, which makes the least direct gap 3.99 eV, as in HSE06. The band gap in HSE06 is 3.94 eV, and without phonons nothing is absorbed between the two.", "The transition across r²SCAN's least direct gap, at M, is forbidden or nearly so: its Kane energy 2|p|²/m is under 0.01 eV. The first transition at that point whose mean Kane energy is 1 eV or more lies 2.84 eV higher.", "Some polarisation reaches 1 per μm at 4.00 eV, but from 4.14 to 4.48 eV none does, and only at 4.51 eV do they all. By axis, it is first reached at 4.49 eV across c and 4.00 eV along c. In between, the strongest absorption falls back to 0.00 per μm, at 4.26 eV.", "Up to 11 eV, the mean ε₂, smoothed by 0.1 eV, has peaks of 3.4 at 5.5 eV and 5.1 at 8.1 eV.", "A weaker band lies below the main absorption, and the onset at 1 per μm may be either's.", "The remaining notes are on the crystal's structure and ground state.", "The magnetic order is undecided, since the lowest states are too close to rank with confidence."]}, "run_times": {"this_property": ["HSE06 single point with band energies, 2 runs (18 atoms, 24 k-points, bands at 1 k-point, spin-polarised): 2.6 to 3.2 min each on 16 vCPUs (Intel Xeon).", "PBEsol+U single point, 2 runs (18 atoms, 12 k-points, spin-polarised): 12 to 13 s each on 4 vCPUs (Intel Xeon).", "PBEsol+U search for the lowest filling of the orbitals (18 atoms, 12 k-points, spin-polarised, light settings): 2.9 min on 4 vCPUs (Intel Xeon).", "r²SCAN single point with independent-particle optics, 2 runs (18 atoms, 196 k-points, spin-polarised): 54 s (1 k-point for the optics, 85 empty bands) and 14 min (117 empty bands, k·p interpolation between the k-points) on 16 vCPUs (Intel Xeon).", "Together these used 5.7 vCPU-hours."]}}